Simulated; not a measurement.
{"material": "amorphous Hf₀.₉Pr₀.₁O₁.₉₅ on GaN", "family": "amorphous insulators on GaN and silicon carbide", "design": {"channel": "GaN", "host": "Hf", "guest": "Pr", "share": 0.1, "nitrogen": 0}, "what": "band alignment of amorphous Hf₀.₉Pr₀.₁O₁.₉₅ on GaN(0001)", "method": "The line-up is the mean of 10 stacks in r²SCAN, and the insulator's edges are the median of 6 vibrating cells in dielectric-dependent PBE0. All were quenched with the learned potential PET-MAD. The channel's edges are HSE06's, with spin–orbit coupling. The code is our DFT code, but for the channel's lattice and spin–orbit shift and the permittivity, which are VASP's. The interfaces are abrupt, with no interlayer. A stack has a gap if r²SCAN gives it over 0.3 eV at its one k-point. The others are averaged in, and the barriers are unsound if they are the majority. The optical permittivity is from r²SCAN in VASP.", "check_against_measurements": {"summary": "Barriers for holes were compared with 18 photoemission values from three groups, mostly of simple oxides on GaN. A change of insulator within one group's values was 0.63 eV off, against 1.03 eV for predicting no change, but among the metal oxides alone it was hardly better than predicting no change. Barriers for electrons failed the same check (1.6 eV off, no better than no change), and oxynitrides, the interface's own dipole and the other properties are unchecked.", "properties": {"barrier for holes": {"bar": "missed, with an error in a change of 0.63 eV, where 0.5 was allowed and predicting no change gives 1.03", "least_change_taken_as_resolved": "0.65 eV"}}, "failed": {"barrier for electrons": "an error in a change of 1.63 eV, against a bar of 0.50 and 1.60 for predicting no change"}}, "known_limit": "Against 12 measured cases on GaN and SiC, ten of this method's conduction edges were within about 0.8 eV, as often high as low. MgO's was about 3 eV too low, and that of an oxide of Al and Ti 1.5 eV too high. So a change in the barrier for electrons between insulators was no better than predicting none. Where our DFT code holds a lanthanide's 4f shell in the core, it uses pslibrary's PAW files with an added f projector. That projector was set by agreement with VASP, so a repeat in VASP isn't wholly independent.", "caveats": ["The learned potential treated Pr as La. DFT has Pr with its 4f shell in the core, so the edges leave out any 4f levels.", "By our own rule, a cell is partly crystallised if its cations' strongest Bragg peak is over half a perfect crystal's. Glassy ones have 0.15 to 0.4 of it, and some lie between.", "The hybrid's gaps of these glasses can miss those of real films by about 2 eV either way. Silica's is 9.9 eV against a measured 8.9 (Afanas'ev and Stesmans, 2000), and MgO's barriers on GaN are 2.3 eV for holes and 0.1 for electrons, against a measured 1.2 and 2.8 (Supardan and colleagues, 2019)."], "against_photoemission": "This very pair wasn't compared. In the check's HfO₂ on GaN, the barrier for holes is 0.31 eV above the median of 2 series of measurements (whose values span 1.3 eV). This design may miss by another amount.", "percent_of_stacks_with_a_gap": 100.0, "channel_gap_ev": 3.154, "values": {"electron_barrier_ev": 1.827, "hole_barrier_ev": 1.007, "insulator_gap_ev": 5.988, "density_g_cm3": 8.765, "optical_permittivity": 4.121}, "standard_errors_of_sampling": {"electron_barrier_ev": 0.149, "hole_barrier_ev": 0.132, "insulator_gap_ev": 0.109, "density_g_cm3": 0.106, "optical_permittivity": 0.06}, "partly_crystallised_but_counted_with_the_rest": {"stacks": "2 of 10", "cells_of_the_glass": "0 of 6"}, "definitions": "The barrier for holes is the channel's valence edge less the insulator's, and that for electrons is the insulator's conduction edge less the channel's. By our own rule, the glass's valence edge passes over one filled level for every 20 anions, which in oxides usually puts it 0.2 to 0.7 eV under the highest, and with nitrogen can put it further. Its conduction edge passes over up to as many empty levels that are spread over fewer than ten atoms.", "run_times": ["r²SCAN and HSE06 on the channel's crystal in our DFT code (4 atoms): 11 s on 16 vCPUs (Intel Xeon).", "melt, quench and vibrations of the glass with PET-MAD, 6 runs (106 atoms): 1,609 to 2,094 s each on 4 vCPUs (AMD EPYC).", "r²SCAN relaxation of the glass in our DFT code, 6 runs (106 atoms): 144 to 896 s each on 16 vCPUs (AMD EPYC, Intel Xeon).", "levels of the glass in our DFT code, once with HSE06 and twice with dielectric-dependent PBE0, 6 runs (106 atoms): 739 to 2,829 s each on 16 vCPUs (Intel Xeon).", "melt and quench of the insulator on the channel with PET-MAD, 10 runs (283 atoms): 890 to 1,595 s each on 16 vCPUs (AMD EPYC, Intel Xeon).", "r²SCAN relaxation of the stack in our DFT code, 10 runs (373 atoms): 545 to 998 s each on 16 vCPUs (Intel Xeon)."]}